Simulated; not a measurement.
{"formula": "WMoTe3Se", "space_group": "P-6m2", "property": "spin–orbit splittings at the band edges", "method": {"name": "r²SCAN with spin–orbit coupling", "program": "dft", "known_error": "In our tests on 11 semiconductors with no atom heavier than tellurium, r²SCAN's split-off energies were typically 5% under the measured ones (in Carrier and Wei, arXiv:cond-mat/0403409), while its gaps are usually too narrow, and its spin splittings have had only one test against measurement (Sakano et al., arXiv:1205.3005)."}, "notes": ["The bands, and so the gap, were made self-consistent with spin–orbit coupling, with no atom moved.", "The remaining notes are on the crystal's structure and ground state.", "With spin–orbit coupling a gap in r²SCAN+rVV10 is usually too narrow, so it needn't be nearer the real one than the gap without."], "caution": "The crystal's structure or ground state is in some doubt; see the notes after the results.", "values": {"r²SCAN_gap_without_the_coupling_eV": 0.18, "r²SCAN_gap_with_the_coupling_eV": 0.0}, "structure": {"cell": {"a": 3.478, "c": 27.853}, "sites": [["W", "2g", 0, 0, 0.2429], ["Mo", "1c", "1/3", "2/3", 0], ["Mo", "1d", "1/3", "2/3", 0.5], ["Te", "2g", 0, 0, 0.4347], ["Te", "2h", "1/3", "2/3", 0.1774], ["Te", "2h", "1/3", "2/3", 0.3083], ["Se", "2g", 0, 0, 0.0576]], "relaxed_in": "r²SCAN+rVV10", "starting_structure": "a calculated one from the Alexandria database"}, "ground_state": {"method": "r²SCAN+rVV10", "program": "dft", "energy_above_hull_meV_per_atom": 51, "magnetic_order": "none"}, "notes_on_the_results": {"notes": ["With the coupling any gap is under 0.05 eV in this functional, so there are no band edges to tell of.", "HSE06 with the coupling keeps a gap, of 0.05 eV.", "The remaining notes are on the crystal's structure and ground state.", "In r²SCAN+rVV10, a gap as narrow as this crystal's is often half the real one, or less."]}, "run_times": {"this_property": ["r²SCAN single point, 2 runs (12 atoms): 20 s (49 k-points) and 67 s (242 k-points) on 4 vCPUs (Intel Xeon).", "r²SCAN single point with band energies (12 atoms, 162 k-points, bands at 62 k-points): 27 s on 16 vCPUs (Intel Xeon).", "r²SCAN single point with band energies (12 atoms, 162 k-points, bands at 4 k-points): 31 s on 4 vCPUs (Intel Xeon).", "r²SCAN+SOC single point with band energies (12 atoms, 64 k-points, with a search for the band edges over many further k-points): 61 s on 16 vCPUs (Intel Xeon).", "Together these used 31 vCPU-minutes."]}}